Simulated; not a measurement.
{"formula": "C30H26CuN4O4", "space_group": "P-1", "property": "magnetic ground state among collinear orders", "method": {"name": "r²SCAN+rVV10", "program": "dft", "known_error": "On insulators without a U in our tests, it told rightly whether a magnet has a net moment or is an antiferromagnet in 124 of 135, missed measured ordered moments by 0.4 μB on average, and gave an order to 9 of 22 that really have none. Its competing phases and elements may have used any of our builds. Put on one zero, their energies agreed within 0.13 meV per atom in nine of ten, but about one magnetic run in fifty ended in another state."}, "notes": ["The moments are spins alone, and a site's is that within a sphere whose radius is about 0.4 of its atom's shortest bond.", "A label such as N1 counts that element's sites, in the structure's order.", "r²SCAN binds monovalent Cu in oxides too weakly against divalent Cu and the metal, by about 0.1 eV for each Cu atom in our test against measurement. So it makes Cu₂O unstable against CuO and Cu, though the real one is stable.", "Without a U, the gap in r²SCAN+rVV10 of a compound with moments on an open d shell can be several times too narrow."], "caution": "Some of these results are doubtful; see the notes after them.", "structure": {"cell": {"a": 7.011, "b": 7.314, "c": 12.716, "alpha": 101.04, "beta": 93.97, "gamma": 102.96}, "sites": [["N", "2i", 0.1605, 0.264, 0.0103], ["N", "2i", 0.2296, 0.5479, 0.9646], ["H", "2i", 0.0428, 0.3004, 0.8596], ["H", "2i", 0.1076, 0.3992, 0.7003], ["H", "2i", 0.0908, 0.7997, 0.3025], ["H", "2i", 0.1381, 0.5753, 0.3096], ["H", "2i", 0.2124, 0.1297, 0.3458], ["H", "2i", 0.233, 0.2222, 0.5438], ["H", "2i", 0.2276, 0.6511, 0.9196], ["H", "2i", 0.3497, 0.6891, 0.4832], ["H", "2i", 0.3481, 0.2324, 0.2108], ["H", "2i", 0.3685, 0.7813, 0.6834], ["H", "2i", 0.3776, 0.1613, 0.7124], ["H", "2i", 0.4382, 0.4788, 0.6647], ["H", "2i", 0.4805, 0.878, 0.1114], ["Cu", "1a", 0, 0, 0], ["C", "2i", 0.0435, 0.671, 0.3353], ["C", "2i", 0.0897, 0.1707, 0.3832], ["C", "2i", 0.056, 0.7247, 0.4556], ["C", "2i", 0.101, 0.2236, 0.4944], ["C", "2i", 0.0796, 0.8304, 0.6817], ["C", "2i", 0.094, 0.8806, 0.8018], ["C", "2i", 0.1337, 0.3622, 0.9354], ["C", "2i", 0.2262, 0.7288, 0.5209], ["C", "2i", 0.2376, 0.7798, 0.6323], ["C", "2i", 0.2851, 0.3953, 0.0945], ["C", "2i", 0.3271, 0.5765, 0.0664], ["C", "2i", 0.3732, 0.3724, 0.1911], ["C", "2i", 0.4472, 0.7399, 0.1343], ["C", "2i", 0.4723, 0.2844, 0.7681], ["C", "2i", 0.4928, 0.5347, 0.2591], ["O", "2i", 0.0327, 0.0332, 0.1576], ["O", "2i", 0.2253, 0.8388, 0.8576]], "relaxed_in": "r²SCAN+rVV10", "starting_structure": "a measured one from the Crystallography Open Database"}, "values": {"magnetic_order": "ferromagnetic", "kind_of_order_is_decided_in_this_method": false, "net_moment_μB_per_formula_unit": 1.0, "magnetisation_T": 0.019, "site_moments_μB": {"N1": 0.05, "Cu": 0.66, "O1": 0.07}}, "ground_state": {"method": "r²SCAN+rVV10", "program": "dft", "energy_above_hull_meV_per_atom": 166}, "notes_on_the_results": {"notes": ["Its volume ends 8% smaller than in the measured structure from which it began. The calculation leaves out thermal and zero-point expansion.", "The magnetic order is undecided, since the lowest states are too close to rank with confidence. One of them has opposed spins and no net moment, and the values are for another. The spins lie 7.0 Å or more apart and hardly couple, so they would be paramagnetic at all but the lowest temperatures.", "This is the lowest state found from nine collinear starts. With the full k-points, and relaxed only where that promised a gain, the best other state, in which the share of Cu–Cu pairs that are opposed is all at 7.01 Å, all at 7.31 Å and none at 12.72 Å, lies within 0.1 meV per Cu of it."]}}